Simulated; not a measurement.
{"formula": "K2AuU2Se6", "space_group": "C2/m", "property": "magnetic ground state among collinear orders", "method": {"name": "r²SCAN+rVV10", "program": "dft", "known_error": "On compounds of Ce, Yb and the actinides in our tests, it told rightly whether a magnet has a net moment or is an antiferromagnet in 29 of 41, and gave moments to 30 of 43 that have no magnetic order. Its competing phases and elements may have used any of our builds. Put on one zero, their energies agreed within 0.13 meV per atom in nine of ten, but about one magnetic run in fifty ended in another state."}, "notes": ["The moments are spins alone, and a site's is that within a sphere whose radius is about 0.4 of its atom's shortest bond.", "A label such as Se1 counts that element's sites, in the structure's order.", "The values with spin–orbit coupling rest on a further run, with no atom moved and the spins started along c. All the others leave it out. A small change in an actinide's spin doesn't show that the coupling matters little.", "A partly filled 5f shell has several states in r²SCAN, and a calculation can end in one that is up to 0.1 eV per atom above the lowest, with another gap and another ranking of the magnetic orders.", "The moments on uranium are the spins alone, without the orbital moment, which opposes the spin and is usually as large or larger. The real moments on uranium, and their order, may be quite different, or they may vanish.", "r²SCAN puts the filled 5f levels of uranium too high and the empty ones too low, so the real gap may be much wider than r²SCAN's."], "caution": "Some of these results are doubtful; see the notes after them.", "structure": {"cell": {"a": 6.777, "b": 13.271, "c": 7.946, "beta": 104.59}, "sites": [["K", "4g", 0, 0.1463, 0], ["Au", "2c", 0, 0, 0.5], ["U", "4h", 0, 0.3382, 0.5], ["Se", "4i", 0.2557, 0, 0.3183], ["Se", "8j", 0.2485, 0.1938, 0.7135]], "relaxed_in": "r²SCAN+rVV10", "starting_structure": "a calculated one from the Alexandria database"}, "values": {"magnetic_order": "antiferromagnetic", "kind_of_order_is_decided_in_this_method": true, "net_moment_μB_per_formula_unit": 0.0, "site_moments_μB": {"U": [1.71, -1.71], "Se1": [0.06, -0.06], "Se2": [0.09, -0.09, 0.01, -0.01]}, "with_spin_orbit": {"sizes_of_spin_moments_μB": {"U": 1.56}}, "without_it_on_the_same_k_points": {"sizes_of_spin_moments_μB": {"U": 1.71}}, "list_of_orders_from_another_structure_or_filling": [{"order": "the ground state's order (spins opposed in half of the U–U pairs at 4.13 Å, none at 4.25 Å and all at 7.96 Å)", "energy_meV_per_magnetic_atom": -125}, {"order": "spins opposed in half of the U–U pairs at 4.13 Å, none at 4.25 Å and none at 7.96 Å", "energy_meV_per_magnetic_atom": -125}, {"order": "spins opposed in all of the U–U pairs at 4.13 Å, none at 4.25 Å and none at 7.96 Å", "energy_meV_per_magnetic_atom": -123}, {"order": "spins opposed in all of the U–U pairs at 4.13 Å, none at 4.25 Å and all at 7.96 Å", "energy_meV_per_magnetic_atom": -123}, {"order": "parallel spins", "energy_meV_per_magnetic_atom": 0}]}, "ground_state": {"method": "r²SCAN+rVV10", "program": "dft", "energy_above_hull_meV_per_atom": 97}, "notes_on_the_results": {"notes": ["By their coarse meshes of k-points, the list's energies can be several meV off.", "Spins are opposed in half of the U–U pairs at 4.12 Å and in none at 4.29 Å. The spins form (1 1 −1) layers 1.7 to 3.6 Å apart, two up and two down.", "This is the lowest state found from 13 collinear starts. The list's distances and energies, per U, are from rougher runs with fewer k-points, on the structure to which parallel spins first relaxed. With the two compared states relaxed and with the full k-points, this state lies 1.7 meV per U below parallel spins. The list leaves out further states, from −111 up. In the list, the state at 0 is a metal.", "Parallel spins gain 130 meV per U by a distortion that changes the crystal's symmetry, to which an opposed order led, and the comparison allows for that. Much of that gain may come from another filling of the f orbitals, and not from the atoms' moves.", "The list is from before parallel spins gained 130 meV per U, so its differences hold much of that gain, and aren't couplings of the spins.", "The ground state's band edges weren't searched for again with spin–orbit coupling, so its gap with that may be too wide."]}}